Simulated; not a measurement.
{"formula": "La4Cu6MnS10", "space_group": "P-1", "property": "band gap", "method": {"name": "HSE06, without phonons or spin–orbit coupling", "program": "dft", "known_error": "In our tests on 44 magnetic insulators of 3d metals, HSE06 missed the measured gap, mostly an edge of absorption, by 0.7 eV on average, and was usually too wide."}, "notes": ["Whether the gap is direct is judged in the zone of the magnetic cell, which is twice as large as the crystal's primitive cell and folds its bands.", "Excitations within a partly filled d shell can absorb light far below this gap.", "The remaining notes are on the crystal's structure and ground state.", "r²SCAN can choose the wrong magnetic order, or give one to a crystal that really has none."], "structure": {"cell": {"a": 6.604, "b": 7.301, "c": 8.822, "alpha": 83.56, "beta": 74.3, "gamma": 89.86}, "sites": [["La", "2i", 0.2234, 0.426, 0.6722], ["La", "2i", 0.4421, 0.0899, 0.2523], ["Cu", "2i", 0.057, 0.8391, 0.5492], ["Cu", "2i", 0.1671, 0.4041, 0.0734], ["Cu", "2i", 0.2764, 0.7039, 0.1543], ["Mn", "1a", 0, 0, 0], ["S", "2i", 0.0293, 0.9142, 0.283], ["S", "2i", 0.1802, 0.4069, 0.3315], ["S", "2i", 0.1804, 0.6924, 0.9187], ["S", "2i", 0.372, 0.2056, 0.9258], ["S", "2i", 0.41, 0.7707, 0.4997]], "relaxed_in": "r²SCAN", "starting_structure": "a measured one from the Crystallography Open Database"}, "values": {"band_gap_eV": 2.52, "gap_type": "indirect", "least_direct_gap_eV": 2.64}, "ground_state": {"method": "r²SCAN", "program": "dft", "energy_above_hull_meV_per_atom": 6, "band_gap_eV": 1.77, "magnetic_order": "antiferromagnetic"}, "run_times": {"this_property": ["HSE06 single point with band energies (42 atoms, 8 k-points, bands at 3 k-points, spin-polarised): 84 s on 32 vCPUs (AMD EPYC)."]}}